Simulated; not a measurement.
{"material": "amorphous SiO₂/largely crystalline HfO₂ with an oxide layer of 75% Sr and 25% Mo", "family": "dipole layers between amorphous silica and largely crystalline hafnia", "design": {"dopant": "Sr", "codopant": "Mo", "share": 25}, "added_cations_1e14_per_cm2": {"Mo": 1.81, "Sr": 5.44}, "method": "Learned potentials made this structure. NEP89 quenched the two films, and PET-MAD relaxed them, and then, with every mass set to 25 u, melted the middle of the stack at 5000 K, held it at 3200 K for 4.5 ps, cooled it to 1400 K in 9 ps and then to 100 K, and relaxed it. r²SCAN at 500 eV (PAW, Γ point, dipole correction) then relaxed it for up to 12 steps, towards 0.12 eV/Å. Atoms tagged 0 stayed where the potentials put them, and those tagged 2 moved as one body. The undoped stacks' and crystalline oxides' values were calculated beforehand in the DFT code, with the same PAW files. A threshold shift is the vacuum step of a blank, which is the same stack with a layer of HfO₂, less this stack's.", "check_against_measurements": "This method missed its check: for six elements, differences between mean shifts were 0.32 V off, where 0.25 was allowed and predicting no change gives 0.44. That supports a large change's direction, and not its size. The other quantities are unchecked. No measured shift was compared for Mo. Measured with Sr alone, in other stacks: the most negative of five caps of unknown dose (Kirsch et al., Applied Physics Letters, 2008), whose shifts were 0.25 to 0.6 V in size (Sivasubramani et al., VLSI Symposium 2007).", "limits": "There is no silicon channel, gate metal or fixed charge, and the layer was put at the interface by hand. The potentials have no explicit long-range electrostatics. PET-MAD's energies favour large dipoles more than r²SCAN's do, so it probably exaggerates differences between layers. The slab's free faces can set its gap. The melt's height is fixed by an assumed volume for each oxide, which the added thickness mostly repeats.", "note": "This is one small glass. Its step scatters from glass to glass by 0.6 to 1.2 V, depending on the layer, so only the mean of many is a prediction. A state's shares are as the DFT code divides it among the atoms, and another division would give other shares.", "zero_of_the_shifts": "The blank only adds HfO₂ to HfO₂, which should shift nothing, yet its vacuum step lies 0.26 ± 0.05 V from that of the stack with no layer, for an unknown cause. So the zero of these shifts is unsure by about that much, and those from the blank were mostly more negative than the measured ones.", "threshold_shift_of_all_cells_V": {"mean": -0.851, "standard_error": 0.081, "cells": 127, "mean_from_the_stack_with_no_layer": -0.588}, "r2SCAN": {"vacuum_step_hafnia_less_silica_eV": 0.286, "slab_gap_eV": 2.723, "highest_filled_state_shares": {"O": 0.95, "Si": 0.0, "Hf": 0.04, "Sr": 0.0, "Mo": 0.0}, "lowest_empty_state_shares": {"O": 0.37, "Si": 0.0, "Hf": 0.03, "Sr": 0.02, "Mo": 0.59}, "threshold_shift_V": -1.06, "largest_force_left_eV_per_angstrom": 0.622, "dopants": {"Mo": {"effective_coordination_number": 4.12, "oxygen_bond_angstrom": 1.801, "share_of_its_oxygens_on_Si": 0.0, "share_of_its_oxygens_on_Hf": 0.44}, "Sr": {"effective_coordination_number": 5.25, "oxygen_bond_angstrom": 2.501, "share_of_its_oxygens_on_Si": 0.12, "share_of_its_oxygens_on_Hf": 0.68}}, "Si_O_Si_bridges": 47, "oxygens_on_one_Si": 2, "O_O_bonds": 0}, "structure_from_the_learned_potentials": {"cell_angstrom": [10.5, 10.5, 30.0], "elements": "O O O O O O Si O O O O Si O Si O O O O O O Si Si O O O Si O O Si Si O O Si O O O Si Si O O O Si O Si O Si O O O O O Si Si Si O O Si Si O Si O Si O Si O O O Si O O O Si O O O Hf O O O Hf Hf Hf O O O Hf Hf O O O O O O O O O O O Hf O O Hf O Hf O Hf O O Hf Hf O O Hf O O Hf Hf Hf O O O O O Hf Hf Hf O O O O O O Hf O O O Hf Hf O O Hf Hf O O Sr Sr O Mo O O O O Sr Mo Sr O O Sr O O O Sr O O", "tags": "10001101011011010100010001101011110100110100101110011000110110110010001012112222121121221212222111111221211221212112211222212111121221121112221211111111111111111111", "positions_angstrom": [[0.212, 5.694, 12.84], [0.661, 9.747, 8.384], [6.392, 0.08, 6.12], [7.056, 6.276, 8.009], [9.426, 1.386, 12.073], [6.584, 4.4, 9.868], [3.548, 4.322, 8.631], [1.359, 0.435, 12.685], [1.014, 5.761, 5.762], [1.774, 9.239, 10.754], [6.027, 8.367, 13.02], [2.032, 4.522, 6.06], [4.698, 6.689, 11.697], [6.62, 9.424, 10.157], [0.21, 8.219, 6.266], [8.683, 2.185, 9.687], [8.786, 9.761, 7.109], [3.603, 5.351, 9.849], [6.623, 9.384, 8.534], [3.448, 2.837, 9.278], [7.683, 5.137, 8.94], [5.123, 9.688, 12.568], [4.848, 4.446, 7.662], [6.923, 8.059, 6.184], [3.56, 4.6, 5.409], [10.295, 6.171, 9.764], [4.959, 4.051, 11.853], [0.083, 6.417, 8.173], [1.547, 10.319, 9.595], [8.781, 2.547, 8.134], [6.974, 7.905, 10.683], [2.634, 4.987, 12.277], [2.015, 9.43, 12.336], [3.526, 9.489, 12.809], [0.452, 0.403, 6.006], [0.985, 3.036, 12.223], [10.4, 6.648, 6.563], [6.131, 1.59, 6.687], [8.762, 5.735, 9.962], [9.342, 8.077, 13.328], [1.228, 3.154, 5.612], [1.075, 4.66, 11.914], [7.602, 1.926, 7.246], [0.953, 1.858, 6.572], [0.737, 4.949, 10.354], [5.069, 4.354, 6.055], [10.438, 7.371, 10.859], [5.229, 9.778, 10.92], [7.269, 2.79, 11.812], [2.431, 1.623, 7.182], [10.278, 2.245, 7.627], [0.505, 1.515, 11.797], [8.158, 1.598, 11.082], [3.51, 1.493, 8.374], [5.62, 2.829, 5.735], [5.017, 1.381, 7.84], [6.258, 7.138, 11.952], [6.555, 4.222, 11.484], [8.871, 6.285, 6.076], [3.965, 5.297, 11.416], [0.85, 1.154, 10.251], [7.275, 6.494, 6.418], [7.007, 5.665, 12.145], [10.475, 7.329, 12.51], [2.263, 4.556, 7.672], [8.531, 4.134, 8.002], [7.573, 0.132, 10.745], [10.399, 9.663, 6.939], [6.222, 5.468, 5.663], [3.064, 0.186, 9.183], [1.343, 8.13, 13.011], [7.186, 9.444, 6.999], [5.846, 9.424, 18.813], [4.023, 10.209, 24.579], [8.892, 9.219, 18.732], [9.297, 8.063, 20.369], [9.26, 2.562, 22.578], [7.52, 7.769, 24.534], [7.526, 10.212, 24.582], [5.771, 3.81, 24.162], [5.945, 2.692, 20.513], [7.522, 1.152, 23.057], [4.354, 5.506, 16.996], [7.556, 1.344, 20.941], [4.021, 2.516, 24.529], [4.163, 0.276, 19.126], [4.026, 6.396, 23.056], [9.273, 0.032, 22.768], [5.975, 5.8, 14.74], [4.02, 4.96, 24.587], [0.576, 6.609, 20.936], [2.266, 2.556, 22.576], [0.526, 4.956, 24.591], [9.268, 7.81, 22.576], [5.775, 0.033, 22.764], [8.98, 1.461, 18.704], [9.142, 4.1, 18.816], [7.503, 9.19, 20.827], [2.101, 2.522, 20.425], [0.653, 4.909, 17.165], [0.474, 3.815, 20.448], [5.775, 9.061, 24.154], [5.768, 2.56, 22.574], [4.043, 5.572, 18.985], [7.521, 4.961, 24.591], [9.287, 2.659, 20.351], [5.843, 6.802, 18.942], [0.516, 2.514, 24.532], [9.27, 3.811, 24.166], [5.766, 8.081, 20.455], [5.774, 5.28, 22.772], [4.074, 1.592, 20.87], [7.523, 6.4, 23.062], [4.038, 6.653, 20.872], [0.62, 9.061, 20.173], [2.276, 9.058, 24.154], [0.526, 6.394, 23.059], [7.538, 0.04, 19.303], [7.019, 5.208, 17.259], [2.282, 7.805, 22.57], [7.515, 2.518, 24.534], [4.03, 7.767, 24.527], [9.274, 5.284, 22.779], [2.187, 7.924, 20.467], [4.022, 1.147, 23.054], [0.436, 5.309, 19.067], [9.264, 6.56, 19.029], [9.472, 0.786, 15.365], [0.444, 1.38, 20.928], [0.531, 7.764, 24.526], [2.842, 9.52, 17.812], [2.274, 5.278, 22.769], [9.274, 9.063, 24.159], [5.877, 1.444, 18.944], [5.534, 4.285, 19.441], [0.524, 10.205, 24.585], [7.502, 5.343, 19.284], [9.548, 9.341, 15.056], [7.615, 3.862, 20.738], [2.271, 0.03, 22.765], [0.522, 1.146, 23.059], [2.272, 3.81, 24.162], [2.441, 1.325, 18.859], [5.775, 7.809, 22.57], [3.609, 2.138, 13.573], [0.408, 10.386, 18.126], [3.859, 9.247, 20.426], [3.45, 9.937, 16.169], [0.487, 8.68, 16.172], [4.511, 3.434, 15.283], [2.5, 0.527, 15.184], [5.492, 0.52, 13.359], [1.962, 6.694, 16.251], [5.818, 4.53, 15.889], [9.381, 3.222, 16.622], [7.783, 9.118, 15.762], [4.894, 0.323, 16.649], [6.207, 7.658, 16.658], [2.737, 4.174, 19.48], [7.139, 3.286, 15.557], [3.9, 8.393, 15.458], [6.961, 0.883, 15.274], [2.218, 6.758, 18.779], [7.469, 6.657, 20.92]]}, "structure_after_r2SCAN": {"cell_angstrom": [10.5, 10.5, 30.0], "elements": "O O O O O O Si O O O O Si O Si O O O O O O Si Si O O O Si O O Si Si O O Si O O O Si Si O O O Si O Si O Si O O O O O Si Si Si O O Si Si O Si O Si O Si O O O Si O O O Si O O O Hf O O O Hf Hf Hf O O O Hf Hf O O O O O O O O O O O Hf O O Hf O Hf O Hf O O Hf Hf O O Hf O O Hf Hf Hf O O O O O Hf Hf Hf O O O O O O Hf O O O Hf Hf O O Hf Hf O O Sr Sr O Mo O O O O Sr Mo Sr O O Sr O O O Sr O O", "tags": "10001101011011010100010001101011110100110100101110011000110110110010001012112222121121221212222111111221211221212112211222212111121221121112221211111111111111111111", "positions_angstrom": [[0.207, 5.547, 12.794], [0.661, 9.747, 8.384], [6.392, 0.08, 6.12], [7.056, 6.276, 8.009], [9.445, 1.325, 12.062], [6.599, 4.384, 9.853], [3.548, 4.322, 8.631], [1.389, 0.395, 12.698], [1.014, 5.761, 5.762], [1.776, 9.184, 10.749], [6.006, 8.217, 13.053], [2.032, 4.522, 6.06], [4.724, 6.652, 11.623], [6.611, 9.394, 10.176], [0.21, 8.219, 6.266], [8.69, 2.138, 9.674], [8.786, 9.761, 7.109], [3.576, 5.384, 9.805], [6.623, 9.384, 8.534], [3.448, 2.837, 9.278], [7.683, 5.137, 8.94], [5.062, 9.519, 12.608], [4.848, 4.446, 7.662], [6.923, 8.059, 6.184], [3.56, 4.6, 5.409], [10.306, 6.099, 9.747], [4.933, 4.011, 11.736], [0.083, 6.417, 8.173], [1.56, 10.285, 9.607], [8.781, 2.547, 8.134], [7.002, 7.881, 10.689], [2.615, 5.016, 12.2], [1.929, 9.345, 12.347], [3.448, 9.289, 12.848], [0.452, 0.403, 6.006], [0.98, 2.982, 12.206], [10.4, 6.648, 6.563], [6.131, 1.59, 6.687], [8.76, 5.727, 9.959], [9.141, 7.602, 13.336], [1.228, 3.154, 5.612], [1.102, 4.571, 11.852], [7.602, 1.926, 7.246], [0.953, 1.858, 6.572], [0.716, 4.841, 10.29], [5.069, 4.354, 6.055], [10.463, 7.283, 10.848], [5.215, 9.69, 10.971], [7.278, 2.753, 11.784], [2.431, 1.623, 7.182], [10.278, 2.245, 7.627], [0.527, 1.47, 11.796], [8.168, 1.565, 11.086], [3.51, 1.493, 8.374], [5.62, 2.829, 5.735], [5.017, 1.381, 7.84], [6.28, 7.059, 11.923], [6.526, 4.162, 11.474], [8.871, 6.285, 6.076], [3.967, 5.264, 11.371], [0.861, 1.108, 10.254], [7.275, 6.494, 6.418], [7.004, 5.596, 12.161], [10.405, 7.152, 12.487], [2.263, 4.556, 7.672], [8.531, 4.134, 8.002], [7.55, 0.109, 10.744], [10.399, 9.663, 6.939], [6.222, 5.468, 5.663], [3.064, 0.186, 9.183], [1.114, 8.135, 13.011], [7.186, 9.444, 6.999], [5.765, 7.981, 18.644], [3.949, 8.748, 24.452], [8.89, 7.803, 18.662], [9.224, 6.608, 20.287], [9.185, 1.101, 22.45], [7.445, 6.308, 24.406], [7.451, 8.75, 24.454], [5.696, 2.349, 24.034], [5.852, 1.221, 20.339], [7.448, -0.31, 22.929], [4.177, 4.393, 16.886], [7.447, -0.104, 20.789], [3.946, 1.055, 24.401], [4.065, -1.19, 18.87], [3.951, 4.935, 22.928], [9.198, -1.429, 22.64], [5.72, 4.252, 14.588], [3.946, 3.498, 24.46], [0.508, 5.139, 20.818], [2.191, 1.095, 22.449], [0.451, 3.495, 24.464], [9.193, 6.349, 22.449], [5.7, -1.428, 22.637], [8.869, 0.057, 18.596], [9.058, 2.689, 18.717], [7.403, 7.747, 20.689], [2.065, 1.094, 20.313], [0.683, 3.448, 17.092], [0.411, 2.363, 20.336], [5.701, 7.6, 24.026], [5.694, 1.098, 22.446], [4.004, 4.141, 18.849], [7.446, 3.5, 24.464], [9.192, 1.24, 20.25], [5.782, 5.376, 18.874], [0.441, 1.053, 24.405], [9.195, 2.35, 24.039], [5.654, 6.675, 20.357], [5.7, 3.819, 22.644], [4.022, 0.135, 20.701], [7.448, 4.938, 22.934], [3.96, 5.219, 20.744], [0.539, 7.61, 20.238], [2.202, 7.597, 24.027], [0.452, 4.932, 22.932], [7.464, -1.427, 19.16], [7.035, 4.066, 17.127], [2.207, 6.344, 22.442], [7.441, 1.056, 24.407], [3.955, 6.306, 24.4], [9.199, 3.823, 22.652], [2.14, 6.489, 20.364], [3.948, -0.314, 22.927], [0.387, 3.883, 19.013], [9.223, 5.14, 18.915], [9.204, -0.387, 15.407], [0.373, -0.071, 20.751], [0.456, 6.303, 24.398], [2.658, 7.932, 17.872], [2.2, 3.817, 22.642], [9.199, 7.601, 24.032], [5.816, -0.006, 18.717], [5.528, 2.819, 19.186], [0.449, 8.744, 24.457], [7.444, 3.932, 19.236], [9.348, 8.241, 15.287], [7.508, 2.422, 20.64], [2.196, -1.431, 22.638], [0.447, -0.315, 22.931], [2.197, 2.348, 24.034], [2.398, -0.04, 18.688], [5.701, 6.347, 22.442], [3.33, 1.058, 14.527], [0.368, 9.094, 18.417], [3.808, 7.821, 20.29], [2.653, 8.479, 16.093], [0.653, 7.703, 16.159], [4.898, 1.796, 16.106], [1.888, -0.613, 15.335], [5.408, 0.23, 13.562], [1.928, 5.288, 16.285], [6.055, 3.16, 15.892], [9.519, 1.78, 16.55], [7.581, 7.937, 15.983], [4.255, -1.192, 16.479], [5.833, 6.418, 16.615], [2.721, 2.734, 19.414], [7.426, 2.126, 15.334], [3.208, 7.141, 15.108], [6.581, -0.242, 15.675], [2.105, 5.284, 18.717], [7.433, 5.216, 20.815]]}, "run_times": ["melt and quench of 2 cells with the learned potential PET-MAD, 64 runs (164 atoms): 2,013 to 4,847 s each on 4 vCPUs (AMD EPYC, Intel Xeon).", "r²SCAN relaxation, 128 runs (164 atoms): 104 to 1,006 s each on 16 vCPUs (AMD EPYC, Intel Xeon).", "HSE06 single point, 4 runs (164 atoms): 482 to 941 s each on 16 vCPUs (AMD EPYC, Intel Xeon)."]}